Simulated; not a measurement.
{"formula": "La(OH)Br2", "space_group": "P2_1/m", "property": "spin–orbit splittings at the band edges", "method": {"name": "r²SCAN with spin–orbit coupling", "program": "dft", "known_error": "In our tests on 11 semiconductors with no atom heavier than tellurium, r²SCAN's split-off energies were typically 5% under the measured ones (in Carrier and Wei, arXiv:cond-mat/0403409), while its gaps are usually too narrow, and its spin splittings have had only one test against measurement (Sakano et al., arXiv:1205.3005)."}, "notes": ["The bands, and so the gap, were made self-consistent with spin–orbit coupling, with no atom moved.", "The crystal has an inversion, which with time reversal keeps every level twofold, so no band's spins are split.", "Coordinates of k are in the reciprocal axes of the conventional cell.", "The remaining notes are on the crystal's structure and ground state.", "The gap in r²SCAN+rVV10 is typically 20 to 30% too narrow, by our tests."], "caution": "The crystal's structure or ground state is in some doubt; see the notes after the results.", "structure": {"cell": {"a": 6.059, "b": 4.074, "c": 9.103, "beta": 113.26}, "sites": [["La", "2e", -0.0881, 0.25, 0.2292], ["O", "2e", 0.8867, 0.25, 0.7246], ["H", "2e", 0.712, 0.25, 0.6788], ["Br", "2e", 0.2928, 0.25, 0.5896], ["Br", "2e", 0.308, 0.25, 0.064]], "relaxed_in": "r²SCAN+rVV10", "starting_structure": "a calculated one from the Alexandria database"}, "values": {"r²SCAN_gap_without_the_coupling_eV": 3.91, "r²SCAN_gap_with_the_coupling_eV": 3.78, "valence_top_at": "Γ", "conduction_bottom_at": "zone-boundary point k = (0.5, 0, 0)", "valence_split_off_energy_eV": 0.49, "valence_spin_splitting_meV": 0, "valence_spin_splitting_coefficient_α_eV_Å": 0, "conduction_spin_splitting_meV": 0, "conduction_spin_splitting_coefficient_α_eV_Å": 0}, "ground_state": {"method": "r²SCAN+rVV10", "program": "dft", "energy_above_hull_meV_per_atom": 31, "magnetic_order": "none"}, "notes_on_the_results": {"notes": ["Without the coupling, the valence edge at Γ has three levels within 207 meV. With it, the second pair of levels there lies 122 meV lower than the first, and the third 573 meV lower. That fits one threefold level which the crystal field has split, with a split-off energy of 489 meV, though the levels' orbitals weren't examined.", "Without the coupling, the conduction edge isn't a threefold level that lies clear of the other bands, so it gets no split-off energy.", "The remaining notes are on the crystal's structure and ground state.", "The crystal's relaxation moved far from the starting structure.", "The crystal's strongest bonds, judged by their lengths, formed layers before its relaxation, and now form a three-dimensional network."]}, "run_times": {"this_property": ["r²SCAN single point, 2 runs (10 atoms): 5 s (50 k-points) and 11 s (200 k-points) on 4 vCPUs (AMD EPYC).", "r²SCAN single point with band energies (10 atoms, 50 k-points, bands at 112 k-points): 7 s on 16 vCPUs (AMD EPYC).", "r²SCAN single point with band energies (10 atoms, 50 k-points, bands at 10 k-points): 15 s on 4 vCPUs (Intel Xeon).", "r²SCAN+SOC single point with band energies (10 atoms, 50 k-points, with a search for the band edges over many further k-points): 12 s on 16 vCPUs (AMD EPYC).", "Together these used 7.1 vCPU-minutes."]}}